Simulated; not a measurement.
{"formula": "HfVSi", "space_group": "Pnma", "property": "orbital make-up of the electronic states", "method": {"name": "r²SCAN, with Löwdin's projections of the states", "program": "our DFT code", "known_error": "In our tests on 61 crystals, our DFT code and VASP agreed within 0.05 eV on a centre and 1 point on a share nine times in ten, but another choice of orbitals often changes a share by 10 to 60% of itself, and typically moves a centre by 0.1 eV, or by 0.3 for an early metal's d and 0.7 for a metal's p."}, "notes": ["Our DFT code projects the states on free atoms' orbitals, made orthogonal by Löwdin's method, and our own script averages over energy, so counts and shares are approximate.", "A shell's centre is the mean energy of the middle 80% of its filled states, over all its element's atoms, and its marks are the means around their 10% and 90% points. Its count includes its share of the bonds, so a formally empty shell has one too.", "Energies are from the Fermi level, and states are counted down to −17 eV. A shell may have gaps between its marks, so its centre is a mean and needn't be a level. Weight in a distant band can pull a mark far out, and the centre too.", "Densities of states are of both spins, and are converged to about 5%, except beside narrow peaks and in dips. Those at the Fermi level are averaged over about 0.1 eV, so beside a steep edge they take in its tail.", "The rest of the states lies in shells that aren't named, such as most elements' outer s, or in no orbital, as between the atoms. Most metals' empty p shells aren't projected on, so their neighbours' counts and shares take in part of that weight.", "These states are calculated without spin–orbit coupling, which would split Hf 5d."], "caution": "The crystal's structure or ground state is in some doubt; see the notes after the results.", "values": {"filled_shells": {"Hf 5d": {"electrons_per_atom": 3.2, "centre_eV": -2.07, "lower_mark_eV": -6.1, "upper_mark_eV": -0.5}, "V 3d": {"electrons_per_atom": 4.0, "centre_eV": -1.29, "lower_mark_eV": -3.6, "upper_mark_eV": -0.3}, "Si 3p": {"electrons_per_atom": 3.1, "centre_eV": -3.03, "lower_mark_eV": -5.0, "upper_mark_eV": -1.3}}, "states_at_the_fermi_level_per_eV_per_atom": 0.58, "mean_states_per_eV_per_atom_in_ranges_from_the_fermi_level": {"−1.5 to 0 eV": 1.11, "−0.3 to 0 eV": 0.75, "0 to 0.3 eV": 0.45, "0 to 1.5 eV": 0.48}, "shares_at_the_fermi_level_percent": {"V 3d": 59, "Hf 5d": 29, "Si 3p": 6, "the rest": 6}, "states_at_the_fermi_level_per_eV_per_atom_of_its_element": {"Hf 5d": 0.51, "V 3d": 1.03, "Si 3p": 0.11}}, "structure": {"cell": {"a": 6.741, "b": 3.506, "c": 8.035}, "sites": [["Hf", "4c", 0.0474, 0.25, 0.1669], ["V", "4c", 0.1234, 0.25, 0.5572], ["Si", "4c", 0.2561, 0.25, 0.8628]], "relaxed_in": "r²SCAN", "starting_structure": "a calculated one from the Alexandria database"}, "ground_state": {"method": "r²SCAN", "program": "our DFT code", "energy_above_hull_meV_per_atom": 22, "magnetic_order": "none"}, "notes_on_the_results": {"notes": ["Within 1.5 eV of the Fermi level the density of states, per eV and atom and averaged over about 0.1 eV, is highest (1.58) at −1.20 eV. It stays above half of that from −1.38 to −0.18 eV. Within 1.5 eV of the Fermi level it is lowest (0.24) at +0.45 eV.", "The remaining notes are on the crystal's structure and ground state.", "The crystal lies 22 meV per atom above another structure of this formula, one from the Materials Project in space group P4/nmm."]}, "run_times": {"this_property": ["Our DFT code, r²SCAN single point with density of states (12 atoms, 300 k-points, 1,520-point k-mesh for the density of states): 52 s on 16 vCPUs (Intel Xeon)."]}}